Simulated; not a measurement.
{"formula": "RbSn2Br5", "space_group": "I4/mcm", "property": "cell", "units": {"volume": "Å³ per atom", "a": "Å", "c": "Å"}, "notes": ["A calculated cell leaves out zero-point and thermal expansion, unless its method names them.", "The starting structure is a calculated one from the Materials Project, with 16 atoms in the primitive cell.", "A method without structure_from relaxed the crystal itself. Its time sums all of its runs on this crystal, with any search of magnetic orders. A method with structure_from starts from that ground state, whose runs its time leaves out, and so does one with relaxed_again_from, which then relaxes the crystal by its own method. Runs on elements and free atoms, which many crystals share, are mostly left out too. Machines differ, so like runs' times can differ severalfold. K-points are counted before symmetry."], "calculated": {"the local density approximation": [{"method": "LDA", "program": "our DFT code", "values": {"volume": 28.98, "a": 8.09, "c": 14.168}, "vCPU_hours": 0.094, "longest_run": "Our DFT code, LDA single point with band energies (16 atoms, 3×3×3 k-mesh, bands at 26 k-points): 22 s on 4 vCPUs (Intel Xeon)"}], "GGAs": [{"method": "AM05", "program": "VASP 6.6.1", "values": {"volume": 33.76, "a": 8.355, "c": 15.476}}, {"method": "BLYP", "program": "our DFT code", "values": {"volume": 40.46, "a": 9.012, "c": 15.939}, "vCPU_hours": 0.18, "longest_run": "Our DFT code, BLYP single point with band energies (16 atoms, 16 k-points, bands at 33 k-points): 46 s on 4 vCPUs (Intel Xeon)"}, {"method": "PBE", "program": "VASP 6.6.1", "values": {"volume": 35.35, "a": 8.548, "c": 15.481}}, {"method": "PBE", "program": "our DFT code", "values": {"volume": 35.35, "a": 8.548, "c": 15.481}, "vCPU_hours": 0.13, "longest_run": "Our DFT code, PBE relaxation (16 atoms, 16 k-points, 3 steps): 21 s on 4 vCPUs (Intel Xeon)"}, {"method": "PBEsol", "program": "our DFT code", "values": {"volume": 31.33, "a": 8.224, "c": 14.824}, "vCPU_hours": 0.14, "longest_run": "Our DFT code, PBEsol relaxation (16 atoms, 16 k-points, 6 steps): 35 s on 4 vCPUs (Intel Xeon)"}, {"method": "PBEsol", "program": "VASP 6.6.1", "values": {"volume": 31.45, "a": 8.227, "c": 14.868}}, {"method": "revPBE", "program": "our DFT code", "values": {"volume": 40.2, "a": 8.915, "c": 16.185}, "vCPU_hours": 0.18, "longest_run": "Our DFT code, revPBE single point with band energies (16 atoms, 16 k-points, bands at 15 k-points): 41 s on 4 vCPUs (Intel Xeon)"}, {"method": "RPBE", "program": "our DFT code", "values": {"volume": 41.45, "a": 9.048, "c": 16.201}, "vCPU_hours": 0.17, "longest_run": "Our DFT code, RPBE single point with band energies (16 atoms, 16 k-points, bands at 36 k-points): 49 s on 4 vCPUs (Intel Xeon)"}], "GGAs with dispersion forces": [{"method": "BEEF-vdW", "program": "VASP 6.6.1", "values": {"volume": 36.57, "a": 8.739, "c": 15.324}}, {"method": "optB86b-vdW", "program": "VASP 6.6.1", "values": {"volume": 31.54, "a": 8.337, "c": 14.52}}, {"method": "optB88-vdW", "program": "VASP 6.6.1", "values": {"volume": 32.12, "a": 8.41, "c": 14.531}}, {"method": "PBE+D3", "program": "our DFT code", "values": {"volume": 31.84, "a": 8.324, "c": 14.705}, "vCPU_hours": 0.1, "longest_run": "Our DFT code, PBE+D3 single point (16 atoms, 75 k-points): 21 s on 4 vCPUs (Intel Xeon)"}, {"method": "rev-vdW-DF2", "program": "VASP 6.6.1", "values": {"volume": 31.73, "a": 8.358, "c": 14.536}}, {"method": "revPBE+D3", "program": "our DFT code", "values": {"volume": 31.89, "a": 8.327, "c": 14.717}, "vCPU_hours": 0.092, "longest_run": "Our DFT code, revPBE+D3 relaxation (16 atoms, 16 k-points, 7 steps): 19 s on 4 vCPUs (Intel Xeon)"}, {"method": "rVV10", "program": "VASP 6.6.1", "values": {"volume": 32.32, "a": 8.451, "c": 14.481}}, {"method": "vdW-DF-cx", "program": "VASP 6.6.1", "values": {"volume": 31.21, "a": 8.271, "c": 14.6}}, {"method": "vdW-DF2", "program": "VASP 6.6.1", "values": {"volume": 36.1, "a": 8.799, "c": 14.92}}, {"method": "vdW-DF3-opt2", "program": "VASP 6.6.1", "values": {"volume": 31.25, "a": 8.325, "c": 14.427}}], "meta-GGAs": [{"method": "LAK", "program": "VASP 6.6.1", "values": {"volume": 34.71, "a": 8.716, "c": 14.619}}, {"method": "MS2", "program": "VASP 6.6.1", "values": {"volume": 32.91, "a": 8.355, "c": 15.082}}, {"method": "r²SCAN", "program": "our DFT code", "values": {"volume": 33.87, "a": 8.488, "c": 15.041}, "vCPU_hours": 0.13, "longest_run": "Our DFT code, r²SCAN relaxation (16 atoms, 16 k-points, 4 steps): 19 s on 4 vCPUs (Intel Xeon)"}, {"method": "r²SCAN", "program": "VASP 6.6.1", "values": {"volume": 33.79, "a": 8.49, "c": 15.003}}, {"method": "r²SCAN", "program": "ABINIT 10.8.3", "values": {"volume": 33.85, "a": 8.492, "c": 15.022}}, {"method": "r²SCAN+D3", "program": "our DFT code", "values": {"volume": 32.33, "a": 8.383, "c": 14.723}, "vCPU_hours": 0.18, "longest_run": "Our DFT code, r²SCAN+D3 relaxation (16 atoms, 16 k-points, 6 steps): 25 s on 4 vCPUs (Intel Xeon)"}, {"method": "r²SCAN+D4", "program": "our DFT code", "values": {"volume": 33.54, "a": 8.5, "c": 14.853}, "vCPU_hours": 0.098, "longest_run": "Our DFT code, r²SCAN+D4 relaxation (16 atoms, 16 k-points, 6 steps): 15 s on 4 vCPUs (AMD EPYC)"}, {"method": "r²SCAN+rVV10", "program": "our DFT code", "values": {"volume": 31.86, "a": 8.355, "c": 14.604}, "vCPU_hours": 0.22, "longest_run": "Our DFT code, r²SCAN+rVV10 relaxation (16 atoms, 16 k-points, 7 steps): 22 s on 4 vCPUs (AMD EPYC)"}], "hybrid functionals": [{"method": "B3LYP", "program": "our DFT code", "values": {"volume": 38.64, "a": 8.908, "c": 15.582}, "vCPU_hours": 0.71, "longest_run": "Our DFT code, B3LYP relaxation (16 atoms, 16 k-points, 6 steps): 73 s on 16 vCPUs (AMD EPYC)"}, {"method": "HSE06", "program": "our DFT code", "values": {"volume": 34.93, "a": 8.542, "c": 15.319}, "vCPU_hours": 0.48, "longest_run": "Our DFT code, HSE06 relaxation (16 atoms, 16 k-points, 5 steps): 41 s on 16 vCPUs (AMD EPYC)"}, {"method": "HSE06", "program": "VASP 6.6.1", "values": {"volume": 34.9, "a": 8.528, "c": 15.357}}, {"method": "HSE06+D3", "program": "our DFT code", "values": {"volume": 30.77, "a": 8.243, "c": 14.489}, "vCPU_hours": 0.51, "longest_run": "Our DFT code, HSE06+D3 relaxation (16 atoms, 16 k-points, 5 steps): 45 s on 16 vCPUs (AMD EPYC)"}, {"method": "HSEsol", "program": "our DFT code", "values": {"volume": 31.94, "a": 8.277, "c": 14.918}, "vCPU_hours": 2.0, "longest_run": "Our DFT code, HSEsol relaxation (16 atoms, 16 k-points, 7 steps): 5.6 min on 16 vCPUs (AMD EPYC)"}, {"method": "PBE0", "program": "our DFT code", "values": {"volume": 34.83, "a": 8.532, "c": 15.313}, "vCPU_hours": 0.7, "longest_run": "Our DFT code, PBE0 relaxation (16 atoms, 16 k-points, 5 steps): 87 s on 16 vCPUs (Intel Xeon)"}, {"method": "r²SCAN0", "program": "our DFT code", "values": {"volume": 33.72, "a": 8.48, "c": 15.006}, "vCPU_hours": 0.54, "longest_run": "Our DFT code, r²SCAN0 single point with band energies (16 atoms, 16 k-points, bands at 1 k-point): 47 s on 16 vCPUs (Intel Xeon)"}, {"method": "r²SCANh", "program": "our DFT code", "values": {"volume": 33.75, "a": 8.48, "c": 15.018}, "vCPU_hours": 0.37, "longest_run": "Our DFT code, r²SCANh relaxation (16 atoms, 16 k-points, 3 steps): 39 s on 16 vCPUs (Intel Xeon)"}]}, "without_a_value": [{"methods": ["SCAN in VASP"], "why": "Our set-up doesn't run it."}, {"methods": ["revTPSS in VASP"], "why": "Our set-up doesn't run it."}, {"methods": ["r²SCAN-L in VASP"], "why": "Our set-up doesn't run it."}, {"methods": ["OFR2 in VASP"], "why": "Our set-up doesn't run it."}]}